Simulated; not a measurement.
{"material": "CuTe on ZnO(0001)", "family": "contacts to zinc oxide and gallium oxide", "design": {"semiconductor": "ZnO", "face": "(0001)", "contact": "CuTe"}, "name": "CuTe on ZnO(0001)", "semiconductor": "ZnO", "semiconductor_face": "(0001)", "contact": "CuTe", "contact_structure": "relaxed from COD 1526237", "contact_space_group": "Pmmn", "spin": "none, so any magnetic order is left out", "terminating_element": null, "segregated_element": null, "method": "Periodic cells of alternating semiconductor and contact, each with two interfaces and its own orientation of the contact, which takes the strain. The learned potential PET-MAD chose each cell's endings and arrangement. Our DFT code then relaxed all but the semiconductor's middle in r²SCAN (with that build's own PAW datasets, at 540 eV). That build's own runs of the bulk crystals set its energies and levels against tables of the crystals' lattices, energies of formation and HSE06 band edges. Those tables and the comparison with measurements were made beforehand, with older builds of our DFT code. The potential searched the cell twice, on slabs with 6 and with 12 Å of the contact, and the first structure was kept unless the second was over 0.02 J/m² lower by that potential. A barrier joins r²SCAN's Fermi level to the bulk's HSE06 band edges through the electrostatic potential in that middle, with spin–orbit coupling in the valence edge. It is the named face's, and the interface energy is the mean of that face's and the opposite one's. The interface energy is against the bulk semiconductor and the strained contact, whose strain energy is the learned potential's, at the chemical potentials given, which are in the middle of any range that is left free, and against the pure element for any added atoms. That with no reservoir has each cell at the potentials that favour it least, of those that the two crystals allow. A relaxation has settled once its forces are under 0.12 eV/Å and the next step promises under 0.03 eV, or once they are under 0.35 eV/Å and two steps have gained under 0.03 eV.", "check_against_measurements": {"summary": "This method failed its comparison with measurements on such contacts. Against published electron barriers of 28 contacts on ZnO and β-Ga₂O₃, it was 0.57 eV off (root mean square), and 0.28 eV too low on average. The difference between two contacts was 0.75 eV off, which is worse than the 0.25 eV of predicting none, as it makes barriers vary with the metal far more than measured ones do. Compounds and interface energies are unchecked. That comparison came before the search was made to favour stoichiometric faces, and a rerun of most of its cases was still worse than predicting none. The calculated gaps of ZnO and β-Ga₂O₃ are only 2.50 and 4.19 eV, against a measured 3.35 (as quoted in Allen's thesis, University of Canterbury, 2008) and 4.88 (as quoted by Mock et al., Physical Review B 96, 245205, 2017), so hole barriers are probably too low. So these values are this method's, and aren't known to be a real contact's.", "properties": {}}, "notes": ["with one cell, the barrier is that of the arrangement found, and another search could give a different one", "on this polar face the barrier is rough, as the potential's slope in the semiconductor's middle is followed in a straight line to the face", "every interface is clean and at 0 K; the search lets the outer 3 to 4 Å of each crystal mix, which for a reactive metal can take up most or all of the contact, as that may be only 11 Å thick", "the search is short and can miss the lowest arrangement, and the barriers have no image lowering or band bending", "the k-mesh is shifted to leave out the zone's centre, so states at a band's very edge aren't sampled; a negative barrier means that the Fermi level lies in the band, and its size is rough", "VASP supplied the band edges' small steps from the k-mesh to the true extrema, and the spin–orbit shift", "in choosing the cells, any more or less O than a stoichiometric face has was priced at whichever end of the semiconductor's range of chemical potentials favours it least", "the search could add or remove outer atoms, so the element that meets the contact needn't be the one that usually ends this face"], "caution": "Some of these results are doubtful; see the notes after them.", "electron_barrier_eV": -0.16, "hole_barrier_eV": 2.66, "hse06_band_gap_eV": 2.5, "interface_energy_J_per_m2": 0.84, "interface_energy_with_no_reservoir_J_per_m2": 0.86, "values_are": "means over the cells", "cells_without_a_result": 0, "barrier_standard_error_eV": 0.27, "barrier_standard_error_is": "from the 0.27 eV by which such a contact's cells usually scatter", "chemical_potentials_against_the_elements_eV": {"Zn": -1.64, "O": -1.64, "Cu": -0.08, "Te": -0.08}, "cells": [{"contact_face": "(100)", "contact_strains_percent": [6.8, 0.8], "area_angstrom2": 63.6, "formula": "Cu16O63Te14Zn63", "electron_barrier_eV": -0.16, "hole_barrier_eV": 2.66, "interface_energy_J_per_m2": 0.84, "rough_electron_barrier_at_the_opposite_face_eV": 0.51, "k_mesh": [4, 4, 1], "largest_force_eV_per_angstrom": 0.082, "relaxation_settled": true, "thickest_mixed_layer_angstrom": 0.0, "contact_atoms": 30, "contact_atoms_over_3.6_angstrom_from_the_semiconductors": 17, "structure_from_the_learned_potential": {"lattice_angstrom": [[-1.619, 8.415, 0.0], [-6.478, -5.61, 0.0], [1.238, 4.205, 34.822]], "species": ["Cu", "Cu", "Te", "Te", "Te", "Cu", "Te", "Cu", "Cu", "Cu", "O", "O", "O", "O", "O", "O", "O", "Zn", "Zn", "Zn", "Zn", "Zn", "Zn", "Zn", "O", "O", "O", "O", "O", "O", "O", "Zn", "Zn", "Zn", "Zn", "Zn", "Zn", "Zn", "O", "O", "O", "O", "O", "O", "O", "Zn", "Zn", "Zn", "Zn", "Zn", "Zn", "Zn", "O", "O", "O", "O", "O", "O", "O", "Zn", "Zn", "Zn", "Zn", "Zn", "Zn", "Zn", "O", "O", "O", "O", "O", "O", "O", "Zn", "Zn", "Zn", "Zn", "Zn", "Zn", "Zn", "O", "O", "O", "O", "O", "O", "O", "Zn", "Zn", "Zn", "Zn", "Zn", "Zn", "Zn", "O", "O", "O", "O", "O", "O", "O", "Zn", "Zn", "Zn", "Zn", "Zn", "Zn", "Zn", "O", "O", "O", "O", "O", "O", "O", "Zn", "Zn", "Zn", "Zn", "Zn", "Zn", "Zn", "O", "O", "O", "O", "O", "O", "O", "Zn", "Zn", "Zn", "Zn", "Zn", "Zn", "Zn", "Te", "Te", "Cu", "Cu", "Te", "Cu", "Te", "Cu", "Cu", "Te", "Te", "Cu", "Cu", "Cu", "Te", "Te", "Cu", "Cu", "Te", "Te"], "cartesian_positions_angstrom": [[-2.381, 4.47, -14.637], [-1.582, 0.154, -14.841], [-2.771, -2.198, -14.558], [-3.198, 2.046, -13.959], [-5.328, -3.266, -12.817], [-1.312, 3.281, -12.704], [-6.753, 0.226, -12.74], [-2.722, -0.29, -12.719], [-7.779, 2.708, -12.656], [-2.811, 5.928, -12.623], [-3.21, -0.034, -10.857], [-1.598, 2.847, -10.743], [-4.911, -2.83, -10.769], [-3.23, 5.633, -10.72], [-6.498, 0.023, -10.651], [-1.624, 8.404, -10.699], [-4.873, 2.796, -10.688], [-4.8, -0.921, -10.169], [-4.817, 4.622, -10.194], [-3.258, 1.882, -10.274], [-6.577, -3.776, -10.04], [-1.622, -0.931, -10.086], [-6.437, 1.968, -10.04], [-1.688, 4.646, -10.026], [-4.855, -0.939, -8.2], [-3.225, 1.859, -8.214], [-1.624, -0.925, -8.122], [-6.477, -3.743, -8.098], [-4.858, 4.695, -8.18], [-1.623, 4.674, -8.08], [-6.482, 1.865, -8.078], [-4.824, 2.814, -7.56], [-4.843, -2.802, -7.521], [-0.003, -0.01, -7.47], [-6.461, -0.012, -7.501], [-3.251, 0.023, -7.528], [-3.262, 5.619, -7.497], [-1.65, 2.784, -7.498], [-4.855, -2.802, -5.546], [-6.471, -0.004, -5.528], [-3.244, 0.004, -5.549], [-4.851, 2.808, -5.563], [-0.001, 0.002, -5.505], [-1.624, 2.804, -5.524], [-3.244, 5.613, -5.524], [-6.476, -3.732, -4.906], [-1.621, 4.678, -4.908], [-4.853, -0.938, -4.903], [-6.464, 1.872, -4.913], [-1.629, -0.932, -4.904], [-3.247, 1.87, -4.906], [-4.862, 4.666, -4.908], [-6.478, -3.74, -2.929], [-1.619, 4.675, -2.929], [-4.858, -0.935, -2.929], [-6.478, 1.87, -2.929], [-1.619, -0.935, -2.929], [-3.239, 1.87, -2.929], [-4.858, 4.675, -2.929], [-4.858, -2.805, -2.296], [-6.478, -0.0, -2.296], [-3.239, -0.0, -2.296], [-4.858, 2.805, -2.296], [0.0, 0.0, -2.296], [-1.619, 2.805, -2.296], [-3.239, 5.61, -2.296], [-4.858, -2.805, -0.316], [-6.478, -0.0, -0.316], [-3.239, -0.0, -0.316], [-4.858, 2.805, -0.316], [0.0, 0.0, -0.316], [-1.619, 2.805, -0.316], [-3.239, 5.61, -0.316], [-6.478, -3.74, 0.316], [-1.619, 4.675, 0.316], [-4.858, -0.935, 0.316], [-6.478, 1.87, 0.316], [-1.619, -0.935, 0.316], [-3.239, 1.87, 0.316], [-4.858, 4.675, 0.316], [-6.478, -3.74, 2.296], [-1.619, 4.675, 2.296], [-4.858, -0.935, 2.296], [-6.478, 1.87, 2.296], [-1.619, -0.935, 2.296], [-3.239, 1.87, 2.296], [-4.858, 4.675, 2.296], [-4.858, -2.805, 2.929], [-6.478, -0.0, 2.929], [-3.239, -0.0, 2.929], [-4.858, 2.805, 2.929], [0.0, 0.0, 2.929], [-1.619, 2.805, 2.929], [-3.239, 5.61, 2.929], [-4.862, -2.805, 4.915], [-6.482, -0.002, 4.917], [-3.244, 0.0, 4.916], [-4.867, 2.802, 4.914], [0.002, 0.003, 4.916], [-1.616, 2.803, 4.917], [-3.238, 5.613, 4.915], [-6.476, -3.742, 5.534], [-1.622, 4.671, 5.526], [-4.864, -0.938, 5.522], [-6.484, 1.865, 5.532], [-1.619, -0.93, 5.519], [-3.242, 1.874, 5.512], [-4.859, 4.674, 5.513], [-6.494, 1.851, 7.53], [-6.463, -3.743, 7.533], [-4.852, 4.671, 7.502], [-3.245, 1.887, 7.501], [-4.867, -0.943, 7.519], [-1.622, -0.912, 7.512], [-1.63, 4.662, 7.522], [-3.252, 0.018, 8.084], [-3.247, 5.628, 8.094], [-6.49, -0.02, 8.12], [-1.617, 2.788, 8.114], [-4.837, -2.813, 8.121], [-4.873, 2.804, 8.106], [-8.099, 2.804, 8.146], [-3.297, 0.062, 10.074], [-3.23, 5.684, 10.079], [-4.918, 2.8, 10.091], [-6.513, -0.083, 10.134], [-4.782, -2.812, 10.13], [-1.594, 2.755, 10.119], [-6.473, -5.603, 10.155], [-1.661, -0.883, 10.748], [-1.689, 4.637, 10.692], [-4.846, -0.944, 10.682], [-3.274, 1.912, 10.747], [-4.796, 4.658, 10.79], [-6.488, 1.829, 10.749], [-6.427, -3.739, 10.761], [-3.218, 3.858, 12.97], [-2.246, -0.49, 13.282], [-4.071, 1.432, 13.239], [-3.494, -2.845, 13.332], [-6.681, 1.085, 13.288], [-4.883, -0.834, 13.712], [-6.087, -3.157, 13.375], [-6.174, 3.393, 14.38], [-5.612, 1.279, 15.773], [-3.797, -0.515, 16.301], [-4.467, 3.728, 16.275], [-4.823, -2.88, 15.874], [-6.977, 3.19, 17.134], [-6.104, -0.967, 17.382], [-7.159, -3.338, 16.959], [-7.939, 0.801, 16.884], [-6.568, 1.076, 19.051], [-5.501, -3.245, 18.933], [-4.319, -0.947, 19.504], [-5.163, 3.308, 19.101]]}, "structure_relaxed_in_r2scan": {"lattice_angstrom": [[-1.619, 8.415, 0.0], [-6.478, -5.61, 0.0], [1.287, 4.061, 34.849]], "species": ["Cu", "Cu", "Te", "Te", "Te", "Cu", "Te", "Cu", "Cu", "Cu", "O", "O", "O", "O", "O", "O", "O", "Zn", "Zn", "Zn", "Zn", "Zn", "Zn", "Zn", "O", "O", "O", "O", "O", "O", "O", "Zn", "Zn", "Zn", "Zn", "Zn", "Zn", "Zn", "O", "O", "O", "O", "O", "O", "O", "Zn", "Zn", "Zn", "Zn", "Zn", "Zn", "Zn", "O", "O", "O", "O", "O", "O", "O", "Zn", "Zn", "Zn", "Zn", "Zn", "Zn", "Zn", "O", "O", "O", "O", "O", "O", "O", "Zn", "Zn", "Zn", "Zn", "Zn", "Zn", "Zn", "O", "O", "O", "O", "O", "O", "O", "Zn", "Zn", "Zn", "Zn", "Zn", "Zn", "Zn", "O", "O", "O", "O", "O", "O", "O", "Zn", "Zn", "Zn", "Zn", "Zn", "Zn", "Zn", "O", "O", "O", "O", "O", "O", "O", "Zn", "Zn", "Zn", "Zn", "Zn", "Zn", "Zn", "O", "O", "O", "O", "O", "O", "O", "Zn", "Zn", "Zn", "Zn", "Zn", "Zn", "Zn", "Te", "Te", "Cu", "Cu", "Te", "Cu", "Te", "Cu", "Cu", "Te", "Te", "Cu", "Cu", "Cu", "Te", "Te", "Cu", "Cu", "Te", "Te"], "cartesian_positions_angstrom": [[-2.394, 4.517, -14.522], [-1.649, 0.212, -14.912], [-2.784, -2.184, -14.521], [-3.227, 2.097, -13.923], [-5.34, -3.352, -12.886], [-1.289, 3.268, -12.678], [-6.744, 0.196, -12.75], [-2.701, -0.236, -12.742], [-7.74, 2.642, -12.605], [-2.803, 5.973, -12.58], [-3.208, -0.046, -10.868], [-1.583, 2.845, -10.726], [-4.914, -2.853, -10.812], [-3.231, 5.627, -10.704], [-6.504, 0.018, -10.668], [-1.622, 8.401, -10.663], [-4.869, 2.787, -10.67], [-4.802, -0.949, -10.195], [-4.833, 4.622, -10.203], [-3.247, 1.871, -10.286], [-6.552, -3.768, -10.03], [-1.63, -0.931, -10.073], [-6.435, 1.956, -10.023], [-1.689, 4.645, -10.008], [-4.856, -0.945, -8.22], [-3.221, 1.854, -8.218], [-1.627, -0.927, -8.11], [-6.473, -3.743, -8.086], [-4.859, 4.694, -8.182], [-1.623, 4.672, -8.067], [-6.48, 1.857, -8.065], [-4.819, 2.814, -7.567], [-4.838, -2.8, -7.517], [-0.003, -0.011, -7.469], [-6.454, -0.02, -7.496], [-3.258, 0.02, -7.532], [-3.265, 5.615, -7.493], [-1.649, 2.778, -7.496], [-4.853, -2.802, -5.541], [-6.468, -0.008, -5.523], [-3.246, 0.002, -5.552], [-4.849, 2.807, -5.566], [0.0, -0.001, -5.5], [-1.624, 2.801, -5.522], [-3.244, 5.612, -5.52], [-6.474, -3.733, -4.907], [-1.62, 4.676, -4.909], [-4.85, -0.94, -4.9], [-6.461, 1.871, -4.916], [-1.63, -0.931, -4.905], [-3.247, 1.868, -4.907], [-4.86, 4.664, -4.908], [-6.478, -3.74, -2.929], [-1.619, 4.675, -2.929], [-4.858, -0.935, -2.929], [-6.478, 1.87, -2.929], [-1.619, -0.935, -2.929], [-3.239, 1.87, -2.929], [-4.858, 4.675, -2.929], [-4.858, -2.805, -2.296], [-6.478, 0.0, -2.296], [-3.239, 0.0, -2.296], [-4.858, 2.805, -2.296], [0.0, 0.0, -2.296], [-1.619, 2.805, -2.296], [-3.239, 5.61, -2.296], [-4.858, -2.805, -0.316], [-6.478, 0.0, -0.316], [-3.239, 0.0, -0.316], [-4.858, 2.805, -0.316], [0.0, 0.0, -0.316], [-1.619, 2.805, -0.316], [-3.239, 5.61, -0.316], [-6.478, -3.74, 0.316], [-1.619, 4.675, 0.316], [-4.858, -0.935, 0.316], [-6.478, 1.87, 0.316], [-1.619, -0.935, 0.316], [-3.239, 1.87, 0.316], [-4.858, 4.675, 0.316], [-6.478, -3.74, 2.296], [-1.619, 4.675, 2.296], [-4.858, -0.935, 2.296], [-6.478, 1.87, 2.296], [-1.619, -0.935, 2.296], [-3.239, 1.87, 2.296], [-4.858, 4.675, 2.296], [-4.858, -2.805, 2.929], [-6.478, 0.0, 2.929], [-3.239, 0.0, 2.929], [-4.858, 2.805, 2.929], [0.0, 0.0, 2.929], [-1.619, 2.805, 2.929], [-3.239, 5.61, 2.929], [-4.86, -2.803, 4.908], [-6.481, 0.0, 4.91], [-3.243, 0.002, 4.909], [-4.866, 2.804, 4.911], [0.003, 0.005, 4.912], [-1.613, 2.803, 4.911], [-3.236, 5.615, 4.911], [-6.472, -3.739, 5.54], [-1.62, 4.673, 5.528], [-4.862, -0.936, 5.525], [-6.483, 1.866, 5.536], [-1.619, -0.926, 5.523], [-3.239, 1.875, 5.515], [-4.859, 4.678, 5.516], [-6.492, 1.852, 7.525], [-6.456, -3.736, 7.529], [-4.853, 4.683, 7.496], [-3.242, 1.89, 7.495], [-4.866, -0.938, 7.508], [-1.623, -0.904, 7.507], [-1.628, 4.668, 7.512], [-3.256, 0.022, 8.106], [-3.242, 5.634, 8.103], [-6.486, -0.021, 8.14], [-1.614, 2.795, 8.125], [-4.834, -2.799, 8.146], [-4.869, 2.813, 8.106], [-8.097, 2.809, 8.15], [-3.3, 0.068, 10.083], [-3.228, 5.691, 10.076], [-4.902, 2.822, 10.081], [-6.506, -0.08, 10.137], [-4.778, -2.792, 10.142], [-1.592, 2.766, 10.118], [-6.468, -5.594, 10.15], [-1.659, -0.871, 10.76], [-1.684, 4.651, 10.732], [-4.843, -0.926, 10.772], [-3.264, 1.916, 10.766], [-4.792, 4.674, 10.801], [-6.471, 1.844, 10.74], [-6.421, -3.727, 10.761], [-3.198, 3.858, 12.979], [-2.232, -0.536, 13.301], [-3.98, 1.423, 13.2], [-3.47, -2.883, 13.32], [-6.593, 1.091, 13.267], [-4.852, -0.853, 13.594], [-6.086, -3.141, 13.383], [-6.277, 3.417, 14.414], [-5.607, 1.364, 15.756], [-3.857, -0.454, 16.352], [-4.511, 3.791, 16.282], [-4.862, -2.824, 15.87], [-7.019, 3.206, 17.075], [-6.143, -0.98, 17.43], [-7.201, -3.331, 17.016], [-7.926, 0.807, 16.859], [-6.59, 1.013, 19.096], [-5.549, -3.359, 18.985], [-4.294, -1.036, 19.457], [-5.191, 3.231, 19.076]]}}], "notes_on_the_results": {"notes": ["in the cell part of the thin contact has sheared or left its crystal's sites, and the interface energy includes what that gained", "at electron barriers under 0.37 eV the Fermi level is inside r²SCAN's own conduction band, whose electrons may hold the barrier up", "the learned potential has this contact's own cell up to 4% from r²SCAN's, so its choice of cells, and the strain energy that the interface energy rests on, are less sure"]}, "run_times": ["structure search with the learned potential PET-MAD, 3 runs (162 to 188 atoms): 479 to 1,084 s each on 16 vCPUs (AMD EPYC, Intel Xeon).", "structure search with the learned potential PET-MAD (156 atoms): 1,025 s on 16 vCPUs (AMD EPYC).", "r²SCAN relaxation of a contact's cell in our DFT code (156 atoms): 370 s on 16 vCPUs (Intel Xeon).", "r²SCAN single point of a contact's cell in our DFT code (156 atoms): 241 s on 32 vCPUs (Intel Xeon).", "r²SCAN single point of the bulk semiconductor in our DFT code (4 atoms): 3 s on 16 vCPUs (AMD EPYC).", "r²SCAN single points of the bulk references in our DFT code, 6 runs (1 to 4 atoms): 3 to 51 s each on 8 vCPUs (AMD EPYC, Intel Xeon)."]}